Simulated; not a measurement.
{"formula": "RbCeTa2O7", "space_group": "P4/mmm", "property": "effective masses", "method": {"name": "r²SCAN+U without spin–orbit coupling or phonons, as the bare bands' conductivity masses, averaged over each edge's carriers at 300 K", "program": "The DFT code and BoltzTraP2 26.3.1"}, "notes": ["A carrier's mass is the harmonic mean over directions.", "The distance to the next band is the least at one k-point, among the states within 0.1 eV of the edge.", "Spin–orbit coupling on its heavy atoms can change the masses markedly.", "The moments are held in their order, which a real crystal may have lost at 300 K. Another order, even of nearly the same energy, can halve or double a heavy mass.", "Values are capped at 50 mₑ. A heavier mass is only rough, and the interpolation's noise can make it far too light.", "These masses can depend strongly on the U, and with the same U two codes differed by a quarter in one of our tests. Real carriers in such a crystal may hop as small polarons, which are left out.", "The remaining notes are on the crystal's structure and ground state.", "In our tests on UO₂, CeO₂ and CeF₃, the gap in r²SCAN+U was about 1 to 3 eV too narrow (against the measured gaps in Chen and Kaltsoyannis, J. Phys. Chem. C 126, 11426, 2022; Lukens et al., Chemical Science, 2023; and Itoh et al., Journal of Luminescence, 2009).", "r²SCAN+U can choose the wrong magnetic order, or give one to a crystal that really has none."], "caution": "Some of these results are doubtful; see the notes after them.", "values": {"electron_mass_mₑ": 0.56, "electron_masses_by_direction_mₑ": {"in the ab plane": 0.38, "along c": "over 50"}, "electron_density_of_states_mass_mₑ": 1.3, "effective_density_of_conduction_states_at_300_K_per_cm3": 3.5e+19, "distance_to_the_next_conduction_band_of_its_spin_eV": 0.18, "hole_mass_mₑ": "over 50", "hole_masses_by_direction_mₑ": {"in the ab plane": "over 50", "along c": "over 50"}, "hole_density_of_states_mass_mₑ": 33, "effective_density_of_valence_states_at_300_K_per_cm3": 4.7e+21, "distance_to_the_next_valence_band_of_its_spin_eV": 1.55}, "structure": {"cell": {"a": 3.874, "c": 11.194}, "sites": [["Rb", "1a", 0, 0, 0], ["Ce", "1b", 0, 0, 0.5], ["Ta", "2h", 0.5, 0.5, 0.2978], ["O", "1d", 0.5, 0.5, 0.5], ["O", "2h", 0.5, 0.5, 0.1384], ["O", "4i", 0, 0.5, 0.3365]], "relaxed_in": "r²SCAN+U (U = 1 eV on Ce)", "starting_structure": "a calculated one, made by putting other elements into a structure from the Materials Project or the Crystallography Open Database and relaxing it with the learned potential PET-OMat"}, "ground_state": {"method": "r²SCAN+U", "program": "dft", "energy_above_hull_meV_per_atom": 28, "magnetic_order": "antiferromagnetic"}, "notes_on_the_results": {"notes": ["Electrons: 0.38 mₑ in the ab plane and over 57000 along c, with a harmonic mean of 0.56. Their density-of-states mass, with all bands and valleys, is 1.26 mₑ. At the edge's own wavevector, the next band of its spin lies 0.20 eV higher. Among the states within 0.1 eV of the edge, that vertical distance falls to about 0.18 eV.", "Holes: 320 mₑ in the ab plane and 55000 along c, with a harmonic mean of 480. Their density-of-states mass, with all bands and valleys, is 32.5 mₑ. At the edge's own wavevector, the next band of its spin lies 1.71 eV lower. Among the states within 0.1 eV of the edge, that vertical distance falls to about 1.55 eV.", "HSE06 puts a band edge in another valley, so the masses may differ from these.", "The gap of these bands, 1.24 eV, is well under HSE06's, 2.81, so their edges may be other states than the real ones, or have other shapes.", "The conduction band may be cerium's 4f, which r²SCAN misplaces.", "The magnetic cell is twice as large as the crystal's primitive cell. That folds the bands, so the next band can be the same one, brought from another wavevector."], "on_the_method": {"known_error": "We have no test on magnets or on bands as narrow as its holes', whose masses depend strongly on the functional and the U, and whose real carriers often hop as small polarons."}}, "run_times": {"this_property": ["r²SCAN+U single point with band energies, 6 runs (22 atoms, 128 k-points, spin-polarised): from 19 s (bands at 2 k-points) to 3.1 min (bands at 320 k-points) on 16 vCPUs (Intel Xeon), summing to 8.6 min.", "BoltzTraP2, band interpolation and Boltzmann transport (22 atoms, 6 bands, 154 irreducible k-points): 4 s on 4 vCPUs (AMD EPYC).", "Together these used 2.3 vCPU-hours."]}}